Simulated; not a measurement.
{"formula": "ScZrRuZn", "space_group": "P4mm", "property": "plasma frequency and Fermi velocity", "method": {"name": "r²SCAN", "program": "The DFT code and BoltzTraP2 26.3.1", "known_error": "In our tests on 28 metals, its plasma frequencies missed the measured ones by 13% in the median and were mostly too high, most of all in the magnets Fe and FeSn, at 1.7 and 2.6 times the measured."}, "notes": ["BoltzTraP2 interpolated the bands from 1680 irreducible k-points. The sums over the Fermi surface are at 300 K, without spin–orbit coupling. The plasma frequency is Drude's, unscreened. All electrons are taken to have one mean free path λ, which isn't calculated. Correlations that make electrons heavier are left out."], "structure": {"cell": {"a": 3.275, "c": 6.617}, "sites": [["Sc", "1a", 0, 0, 0], ["Zr", "1a", 0, 0, 0.4777], ["Ru", "1b", 0.5, 0.5, 0.2474], ["Zn", "1b", 0.5, 0.5, 0.744]], "relaxed_in": "r²SCAN", "starting_structure": "a calculated one from the Alexandria database"}, "values": {"plasma_frequency_eV": 4.01, "rms_fermi_velocity_1e5_m_per_s": 4.09, "resistivity_times_mean_free_path_1e-16_ohm_m2": 14.0, "lowest_plasma_frequency_eV": 3.93, "highest_plasma_frequency_eV": 4.15, "resistivity_times_mean_free_path_along_best_axis_1e-16_ohm_m2": 13.8, "resistivity_times_mean_free_path_along_worst_axis_1e-16_ohm_m2": 14.1}, "ground_state": {"method": "r²SCAN", "program": "dft", "energy_above_hull_meV_per_atom": 33, "magnetic_order": "none"}, "notes_on_the_results": {"notes": ["The plasma frequency is 3.93 eV in the ab plane and 4.15 along c, with a root mean square of 4.01. On their own k-mesh, these sums have 0.65 states per eV and atom at the Fermi level.", "The resistivity times λ is 14.1 × 10⁻¹⁶ Ω m² in the ab plane and 13.8 along c, with a harmonic mean of 14.0."]}, "run_times": {"this_property": ["r²SCAN single point with band energies, 6 runs (4 atoms, 576 k-points): from 10 s (bands at 108 k-points) to 25 s (bands at 660 k-points) on 4 vCPUs (AMD EPYC), summing to 1.9 min.", "r²SCAN single point with band energies (4 atoms, 576 k-points, bands at 1,680 k-points): 14 s on 16 vCPUs (AMD EPYC).", "BoltzTraP2, band interpolation and Boltzmann transport, 4 runs (4 atoms, 3 bands): from 4 s (108 irreducible k-points) to 18 s (1,680 irreducible k-points) on 4 vCPUs (Intel Xeon), summing to 32 s.", "Together these used 14 vCPU-minutes."]}}